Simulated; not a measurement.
{"material": "amorphous Sb₃₄Te₆₆", "family": "selector and phase-change alloys", "design": {"base": "Te", "second": "Sb", "second_percent": 34, "third": null, "third_percent": 0, "fourth": null, "fourth_percent": 0}, "nominal_atomic_percent": {"Sb": 34.0, "Te": 66.0}, "method": "One cell of this glass, which learned potentials quenched from the melt and DFT then relaxed. One cell's values scatter about the glass's. The melts were cooled under a load, which was chosen to bring six trial glasses near their measured densities. So fast a quench leaves more disorder than a real glass has, and the composition may really crystallise or unmix. VASP then calculated the cells in r²SCAN+rVV10 at one k-point, without spin. A cell counts as relaxed if no force is over 0.15 eV/Å. A learned potential proposes how the ions follow a strain or a field, and directions in which it slides are pinned. That can leave one cell's modulus a fifth too high. The moduli are Voigt's averages, an upper bound. Neighbours are counted within 0.4 Å of the sum of their covalent radii but not across four-membered rings, and their means are over the atoms. The mean bond length averages each kind of bond's median. The formation energy is from the elements' crystals and molecules, whose runs had their own cutoff and k-meshes, with no correction. The electrons' responses are plain r²SCAN's. The spectrum is of independent electrons on a finer mesh, with the empty bands raised by HSE06's shift. Tauc's line is fitted where α is 100,000 to 400,000 per cm. The index is at 1550 nm, from that spectrum alone. The index leaves out the defects' absorption, below the Tauc gap or under 0.25 eV in r²SCAN. A nearly gapless cell's index can be a fifth from the others'.", "check_against_measurements": {"summary": "Against measurements on chalcogenide films and glasses, this method's mean error, and its root-mean-square error in a change, were: density 3% low and 4% (32 cases, and 1 with no value); Young's modulus 14% low and 20% (32 cases); index 7% high and 11% (18 cases); dielectric constant κ 4% high and 24% (8 cases, and 2 with no value); Tauc gap 22% low and 29% (27 cases). Over amorphous materials of all sorts, they were 1% high and 2% for 50 bond lengths, and 1% high and 13% for 53 coordination numbers. Between like materials the Tauc gap did no better than predicting no change. There were too few cases to judge dielectric constant κ. No formation energy or thermal conductivity was compared.", "properties": {"density": {"bar": "met", "least_change_taken_as_resolved": "10%"}, "Young's modulus": {"bar": "missed, with an error in a change of 20%, against a bar of 13% and 44% for predicting no change", "least_change_taken_as_resolved": "22%"}, "refractive index": {"bar": "missed, with an error in a change of 11%, against a bar of 3.5% and 22% for predicting no change", "least_change_taken_as_resolved": "13%"}, "mean bond length": {"bar": "missed, with an error in a change of 2.7% among films, against a bar of 2% and 22% for predicting no change", "least_change_taken_as_resolved": "4%"}, "mean coordination number": {"bar": "missed, with an error in a change of 13% (15% among films), against a bar of 10% and 69% for predicting no change", "least_change_taken_as_resolved": "17%"}}, "failed": {"Tauc gap, between like materials": "an error in a change of 29%, against a bar of 9% and 24% for predicting no change"}}, "atoms_in_the_cell": {"Sb": 34, "Te": 66}, "density_g_per_cm3": 5.832, "youngs_modulus_gpa": 19.506, "mean_coordination": 2.46, "mean_bond_length_angstrom": 2.869, "formation_energy_ev_per_atom": 0.007, "refractive_index": 4.706, "tauc_gap_ev": 0.817, "bulk_modulus_gpa": 16.688, "shear_modulus_gpa": 7.473, "hse06_gap_between_levels_at_gamma_ev": 1.011, "failures": ["It gave no response to a field. The electrons didn't reach self-consistency."], "structure_from_the_learned_potential": {"cubic_cell_side_angstrom": 15.007, "positions_angstrom": {"Sb": [[9.023, 4.107, 4.203], [0.116, 5.083, 10.637], [11.819, 0.265, 6.421], [11.246, 7.686, 3.39], [7.803, 8.831, 6.669], [14.837, 12.985, 8.596], [12.325, 2.855, 13.144], [2.916, 5.48, 5.146], [5.203, 12.811, 13.102], [2.472, 10.771, 1.667], [7.346, 0.829, 5.009], [5.191, 2.222, 7.381], [10.224, 1.875, 9.919], [4.001, 7.464, 12.444], [14.06, 6.295, 6.557], [1.444, 11.55, 12.889], [3.68, 12.211, 6.087], [5.591, 4.133, 14.504], [4.999, 0.189, 1.185], [10.838, 11.154, 8.066], [11.053, 11.183, 2.007], [13.849, 13.668, 0.6], [11.479, 7.633, 14.042], [7.867, 4.799, 8.261], [4.692, 7.74, 1.636], [0.478, 2.01, 7.571], [8.873, 11.225, 13.273], [1.514, 5.03, 14.929], [0.222, 0.379, 3.816], [3.905, 9.847, 9.34], [0.278, 7.498, 2.481], [7.984, 8.293, 10.629], [7.805, 0.724, 12.818], [9.226, 0.75, 0.924]], "Te": [[6.527, 6.799, 14.239], [8.235, 12.054, 3.069], [1.381, 1.962, 14.32], [4.965, 7.828, 7.318], [3.282, 12.508, 10.957], [13.362, 4.23, 8.527], [14.457, 13.477, 12.274], [13.914, 10.595, 1.065], [9.908, 3.82, 14.793], [1.882, 8.449, 10.702], [10.994, 4.493, 10.866], [3.836, 3.414, 9.589], [13.761, 8.794, 4.489], [5.224, 10.613, 1.403], [9.571, 9.265, 0.477], [4.843, 0.801, 13.182], [13.164, 12.052, 6.565], [6.39, 9.912, 12.822], [3.194, 4.696, 12.625], [9.97, 2.448, 6.887], [4.575, 14.732, 8.579], [13.319, 7.496, 10.685], [14.918, 2.237, 11.593], [11.087, 5.653, 5.334], [9.591, 7.075, 8.445], [6.766, 5.123, 5.688], [12.565, 6.207, 1.372], [9.977, 10.512, 5.449], [2.309, 0.894, 9.875], [5.558, 5.943, 9.593], [13.613, 2.32, 5.171], [6.905, 2.263, 1.861], [13.552, 9.507, 13.56], [9.572, 14.498, 3.595], [13.711, 1.833, 0.75], [5.199, 14.298, 4.132], [11.201, 2.456, 2.252], [14.023, 5.473, 13.345], [7.152, 8.002, 3.376], [1.284, 14.525, 6.315], [13.307, 8.561, 8.146], [13.229, 11.662, 10.588], [2.282, 13.236, 0.023], [2.695, 1.783, 1.942], [4.042, 4.676, 1.783], [11.089, 13.21, 14.99], [10.384, 9.483, 11.51], [2.707, 8.433, 3.771], [0.576, 4.893, 3.601], [8.606, 6.034, 2.08], [1.827, 10.529, 7.551], [7.551, 10.553, 8.908], [2.301, 7.989, 14.647], [10.96, 0.327, 12.349], [7.468, 13.295, 11.39], [7.438, 13.219, 0.46], [8.817, 5.326, 12.461], [3.009, 2.599, 5.592], [1.69, 6.437, 7.492], [9.774, 13.834, 8.376], [7.42, 13.638, 6.84], [5.359, 10.035, 5.302], [13.18, 13.478, 3.35], [7.48, 2.182, 10.416], [13.259, 0.506, 8.881], [1.788, 12.229, 3.956]]}}, "structure_relaxed_by_dft": {"cubic_cell_side_angstrom": 15.293, "positions_angstrom": {"Sb": [[9.213, 4.204, 4.502], [15.182, 5.413, 10.842], [12.147, 0.175, 6.441], [11.43, 7.765, 3.586], [8.093, 8.928, 6.826], [0.022, 13.163, 8.59], [12.499, 2.702, 13.279], [2.982, 5.673, 5.472], [5.143, 13.066, 13.345], [2.462, 10.889, 1.775], [7.99, 0.902, 5.315], [5.415, 2.45, 7.546], [10.577, 1.646, 9.99], [3.873, 7.557, 12.769], [14.358, 6.394, 6.841], [1.411, 11.759, 13.147], [3.966, 12.328, 6.199], [5.306, 4.105, 14.965], [5.269, 0.248, 1.634], [11.337, 11.266, 8.118], [11.05, 11.573, 2.106], [13.938, 13.752, 0.509], [11.574, 7.893, 14.494], [8.333, 5.014, 8.583], [4.766, 7.773, 1.742], [0.612, 1.978, 7.547], [8.87, 11.41, 13.628], [1.117, 5.253, 15.037], [0.24, 0.401, 3.72], [3.971, 10.083, 9.511], [0.352, 7.598, 2.738], [8.144, 8.693, 10.767], [7.895, 0.711, 12.803], [9.303, 1.536, 0.654]], "Te": [[6.429, 6.644, 14.766], [8.267, 12.46, 3.014], [1.062, 2.052, 14.323], [5.154, 7.94, 7.658], [3.224, 12.801, 11.202], [13.581, 4.286, 8.74], [14.646, 13.582, 12.457], [14.026, 10.82, 1.078], [10.137, 4.157, 15.015], [1.967, 8.662, 10.9], [11.067, 4.386, 10.937], [4.19, 3.693, 9.792], [13.954, 8.851, 4.627], [5.178, 10.48, 1.137], [9.692, 9.463, 0.704], [5.054, 0.665, 13.479], [13.573, 12.186, 6.591], [6.507, 9.997, 12.903], [2.926, 4.8, 12.89], [10.506, 2.471, 7.053], [4.567, 15.234, 8.598], [13.377, 7.667, 10.867], [14.983, 2.204, 11.752], [11.556, 5.561, 5.353], [9.933, 7.356, 8.588], [7.084, 5.386, 6.085], [12.694, 6.436, 1.418], [10.275, 10.528, 5.626], [2.345, 1.107, 9.832], [5.905, 6.066, 9.912], [13.816, 2.222, 5.032], [6.937, 2.623, 1.919], [13.546, 9.817, 13.837], [9.843, 15.013, 3.432], [13.891, 1.834, 0.57], [5.583, 14.903, 4.45], [11.269, 2.303, 2.573], [13.979, 5.595, 13.495], [7.096, 8.022, 3.474], [1.354, 14.837, 6.197], [13.71, 8.771, 8.368], [13.87, 11.689, 10.613], [2.386, 13.371, 15.271], [2.637, 2.069, 1.873], [3.614, 4.673, 1.869], [11.113, 13.559, 0.062], [10.494, 9.888, 11.8], [2.669, 8.699, 3.973], [0.592, 5.065, 4.027], [8.665, 6.023, 2.347], [1.985, 10.699, 7.551], [7.716, 10.797, 8.923], [2.079, 8.074, 14.893], [11.21, 0.189, 12.541], [7.54, 13.376, 11.687], [7.358, 13.598, 0.634], [8.858, 4.852, 12.652], [3.187, 2.777, 5.787], [1.729, 6.55, 7.835], [10.18, 13.985, 8.516], [7.855, 13.904, 6.99], [5.494, 10.072, 5.458], [13.714, 13.588, 3.329], [7.787, 1.83, 10.218], [13.67, 0.397, 8.879], [2.611, 12.884, 3.749]]}}, "run_times": ["melt and quench on a learned NEP in LAMMPS, and an anneal on PET-MAD-S 1.6, 6 runs (100 atoms): 975 to 1,348 s each on 4 vCPUs (AMD EPYC).", "r²SCAN+rVV10 relaxation in VASP, 6 runs (100 atoms): 691 to 2,427 s each on 16 vCPUs (AMD EPYC, Intel Xeon).", "r²SCAN response to a field in VASP, with no result, 3 runs: 6,711 to 9,526 s each on 16 vCPUs (AMD EPYC, Intel Xeon).", "r²SCAN+rVV10 elastic constants in VASP, 6 runs (100 atoms): 945 to 2,268 s each on 16 vCPUs (AMD EPYC, Intel Xeon).", "HSE06 levels in VASP, 4 runs (100 atoms): 218 to 296 s each on 16 vCPUs (AMD EPYC).", "r²SCAN optical spectrum in VASP, 4 runs (100 atoms): 473 to 1,050 s each on 16 vCPUs (AMD EPYC, Intel Xeon).", "r²SCAN response to a field in VASP (100 atoms): 4,289 s on 16 vCPUs (Intel Xeon)."]}